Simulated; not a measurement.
{"formula": "Sr3Ca2Si2N6", "space_group": "C2/c", "property": "refractive index and optical absorption", "method": {"name": "r²SCAN by independent particles, moved to HSE06's gap, without excitons, local fields, phonons or spin–orbit coupling", "program": "dft", "known_error": "In our tests on 54 crystals with direct gaps over 1.2 eV, it missed the refractive index measured below the gap by 3% on average, while Abbe numbers were about a quarter too high, and absorption near the edge was often only half the measured."}, "notes": ["The onsets share the error of HSE06's gap. In our tests on 150 semiconductors to which it gave 1 to 4 eV, HSE06 missed the measured gap by 0.3 eV on average, and was up to about 1 eV too narrow in ionic ones.", "The remaining notes are on the crystal's structure and ground state.", "The gap in r²SCAN is typically 20 to 30% too narrow, by our tests."], "values": {"refractive_index_at_long_wavelengths": 2.15, "electronic_permittivity": 4.63, "refractive_index_at_589_nm": 2.24, "refractive_index_at_589_nm_by_polarisation": {"perpendicular to the ab plane": 2.2, "along b": 2.26, "along a": 2.26}, "birefringence_at_long_wavelengths": 0.042, "birefringence_at_589_nm": 0.062, "abbe_number": 17, "onset_of_direct_absorption_at_1_per_μm_eV": 3.48, "onset_above_band_gap_eV": 0.61, "onset_of_direct_absorption_at_10_per_μm_eV": 4.01, "direct_absorption_at_589_nm_per_μm": 0, "efficiency_of_an_ideal_solar_cell_0.5_μm_thick_by_direct_absorption_percent": 1.2}, "structure": {"cell": {"a": 9.923, "b": 6.396, "c": 13.016, "beta": 101.28}, "sites": [["Sr", "4e", 0, 0.1101, 0.25], ["Sr", "8f", 0.0607, 0.2371, 0.9959], ["Ca", "8f", 0.1535, 0.4229, 0.7166], ["Si", "8f", 0.2219, 0.3626, 0.4228], ["N", "8f", 0.0602, 0.4558, 0.371], ["N", "8f", 0.1579, 0.0662, 0.6516], ["N", "8f", 0.2196, 0.0802, 0.4404]], "relaxed_in": "r²SCAN", "starting_structure": "a guess, made by putting other elements into another crystal's structure, and relaxing or resizing it with learned potentials"}, "ground_state": {"method": "r²SCAN", "program": "dft", "energy_above_hull_meV_per_atom": 0, "magnetic_order": "none"}, "notes_on_the_results": {"notes": ["Every transition is moved up by 0.66 eV, which makes the least direct gap 3.03 eV, as in HSE06. The band gap in HSE06 is 2.86 eV, and without phonons nothing is absorbed between the two.", "The transition across r²SCAN's least direct gap, at Γ, is forbidden or nearly so: its Kane energy 2|p|²/m is under 0.01 eV. The first transition at that point whose mean Kane energy is 1 eV or more lies 0.95 eV higher.", "Direct absorption that is under 1 per μm, but can still matter in a thick piece, begins at the least direct gap of 3.03 eV.", "Some polarisation reaches 1 per μm at 3.46 eV, and at 3.74 eV all of them do, a spread of 0.28 eV. The first polarisation lies at 4° from a and the last along b, 90° apart.", "Up to 10 eV, the mean ε₂, smoothed, has peaks of 4.6 at 4.8 eV and 5.1 at 8.1 eV.", "Sunlight (AM1.5G) offers 2.6 mA/cm² above the band gap of 2.86 eV, of which a film 500 nm thick on a mirror, with no reflection at its front, absorbs 0.5 by direct transitions. With only the radiative loss of a perfect absorber with that gap, a film's efficiency would be 1.2%."]}, "run_times": {"this_property": ["HSE06 single point with band energies (26 atoms, 30 k-points, bands at 4 k-points): 36 s on 16 vCPUs (AMD EPYC).", "r²SCAN single point with independent-particle optics (26 atoms, 50 k-points, 134 empty bands): 11 min on 4 vCPUs (AMD EPYC).", "r²SCAN single point with independent-particle optics (26 atoms, 50 k-points, 1 k-point for the optics, 89 empty bands): 12 s on 16 vCPUs (AMD EPYC).", "Together these used 58 vCPU-minutes."]}}